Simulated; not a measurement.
{"material": "amorphous Al₆₆Si₂₄Y₁₀ oxide", "family": "amorphous high-κ oxides", "design": {"base": "Al", "second": "Si", "second_percent": 24, "third": "Y", "third_percent": 10, "fourth": null, "fourth_percent": 0, "nitrogen": 0}, "nominal_atomic_percent": {"Al": 25.19, "O": 61.83, "Si": 9.16, "Y": 3.82}, "method": "One cell of this glass, which learned potentials quenched from the melt and DFT then relaxed. One cell's values scatter about the glass's. Springs kept the hot anions from pairing. So fast a quench leaves more disorder than a real glass has, and the composition may really crystallise or unmix. VASP then calculated the cells in r²SCAN+rVV10 at one k-point, without spin. A cell counts as relaxed if no force is over 0.15 eV/Å. A learned potential proposes how the ions follow a strain or a field, and directions in which it slides are pinned. That can leave one cell's modulus a fifth too high. The moduli are Voigt's averages, an upper bound. Neighbours are counted within 1.32 times the cation's usual distance to its three nearest anions, and their means are over the cations. The mean bond length averages each kind of bond's median. The formation energy is from the elements' crystals and molecules, whose runs had their own cutoff and k-meshes, with no correction. The electrons' responses are plain r²SCAN's. The spectrum is of independent electrons on a finer mesh, with the empty bands raised by HSE06's shift. Tauc's line is fitted where α is 30,000 to 200,000 per cm, and no gap is given where it ends well below the cells' lowest transitions. The index is at 633 nm, from ε∞ in a finite field, with that spectrum's dispersion.", "check_against_measurements": {"summary": "Against measurements on dense films and bulk glasses of oxides and oxynitrides, this method's mean error, and its root-mean-square error in a change, were: density 1% low and 5% (45 cases); Young's modulus 18% low and 21% (29 cases); index 1% high and 3% (34 cases); dielectric constant κ 3% low and 37% (76 cases); Tauc gap 13% low and 23% (31 cases, and 1 with no value). Over amorphous materials of all sorts, they were 1% high and 2% for 50 bond lengths, and 1% high and 13% for 53 coordination numbers. No formation energy or thermal conductivity was compared.", "properties": {"density": {"bar": "met", "least_change_taken_as_resolved": "12%"}, "Young's modulus": {"bar": "missed, with an error in a change of 21% (23% among films), against a bar of 11% and 64% for predicting no change", "least_change_taken_as_resolved": "26%"}, "refractive index": {"bar": "missed, with an error in a change of 4.1% among films, against a bar of 3.5% and 19% for predicting no change", "least_change_taken_as_resolved": "7%"}, "dielectric constant κ": {"bar": "missed, with an error in a change of 37% (45% among films), against a bar of 15% and 90% for predicting no change", "least_change_taken_as_resolved": "57%"}, "Tauc gap": {"bar": "missed, with an error in a change of 23%, against a bar of 9% and 39% for predicting no change", "least_change_taken_as_resolved": "26%"}, "mean bond length": {"bar": "missed, with an error in a change of 2.7% among films, against a bar of 2% and 22% for predicting no change", "least_change_taken_as_resolved": "4%"}, "mean coordination number": {"bar": "missed, with an error in a change of 13% (15% among films), against a bar of 10% and 69% for predicting no change", "least_change_taken_as_resolved": "17%"}}}, "atoms_in_the_cell": {"Al": 25, "O": 62, "Si": 10, "Y": 3}, "density_g_per_cm3": 3.094, "youngs_modulus_gpa": 110.851, "mean_coordination": 4.368, "mean_bond_length_angstrom": 1.806, "formation_energy_ev_per_atom": -3.166, "static_dielectric_constant": 8.343, "refractive_index": 1.654, "tauc_gap_ev": 5.846, "bulk_modulus_gpa": 72.661, "shear_modulus_gpa": 44.492, "electronic_dielectric_constant": 2.694, "hse06_gap_between_levels_at_gamma_ev": 5.388, "failures": [], "structure_from_the_learned_potential": {"cubic_cell_side_angstrom": 10.604, "positions_angstrom": {"Al": [[2.207, 3.837, 5.738], [1.285, 10.106, 2.782], [9.964, 5.504, 6.126], [1.043, 3.812, 0.612], [5.875, 7.485, 2.993], [5.041, 2.232, 5.814], [10.275, 4.54, 3.374], [2.805, 7.969, 8.858], [7.509, 5.927, 4.577], [1.017, 0.109, 5.803], [5.55, 0.979, 9.916], [9.827, 1.567, 4.37], [3.376, 0.238, 0.922], [4.565, 3.288, 0.01], [10.572, 9.228, 8.332], [1.372, 5.355, 8.346], [10.478, 2.691, 7.525], [9.085, 8.739, 6.069], [10.299, 6.374, 0.968], [3.821, 6.414, 6.486], [8.565, 0.863, 9.434], [2.975, 2.419, 8.267], [9.171, 6.773, 8.615], [5.329, 8.35, 10.518], [6.834, 0.438, 7.014]], "O": [[2.13, 9.155, 4.043], [5.939, 7.129, 1.214], [3.198, 7.02, 2.695], [9.051, 8.394, 8.052], [10.49, 10.255, 1.685], [8.362, 2.467, 4.896], [2.545, 0.261, 6.602], [4.172, 1.034, 8.572], [2.727, 6.432, 7.931], [5.134, 0.39, 6.349], [2.286, 3.572, 1.899], [7.454, 7.545, 3.701], [3.284, 3.568, 9.507], [9.103, 2.404, 8.752], [8.675, 1.208, 2.96], [5.935, 5.425, 9.822], [5.357, 2.798, 4.166], [9.683, 7.191, 2.358], [7.936, 10.063, 6.234], [1.272, 3.938, 7.234], [3.599, 2.848, 6.646], [5.803, 5.802, 3.586], [0.127, 9.457, 6.605], [8.234, 0.857, 0.515], [6.279, 7.885, 9.168], [1.198, 8.391, 9.105], [2.54, 2.866, 4.302], [4.742, 4.591, 1.258], [3.811, 7.716, 5.375], [6.166, 2.742, 9.923], [8.105, 9.349, 2.071], [0.565, 0.427, 4.141], [4.436, 1.676, 0.711], [10.535, 6.14, 7.66], [3.641, 7.638, 10.5], [5.001, 10.024, 0.18], [9.196, 3.937, 6.798], [0.186, 2.777, 3.317], [9.16, 6.235, 10.258], [0.822, 4.774, 9.833], [9.529, 8.943, 4.35], [7.743, 5.795, 8.198], [8.774, 6.742, 5.717], [3.912, 9.04, 8.023], [8.574, 4.783, 3.658], [5.331, 6.235, 7.276], [7.314, 4.606, 1.245], [2.311, 0.99, 2.356], [10.516, 4.747, 1.654], [1.319, 6.953, 0.83], [10.207, 0.082, 9.341], [2.197, 0.307, 10.237], [2.548, 9.284, 1.562], [0.506, 4.941, 4.892], [4.836, 8.829, 3.279], [6.957, 0.407, 8.791], [10.591, 1.64, 6.108], [3.28, 5.161, 5.401], [0.402, 2.196, 0.344], [1.241, 1.859, 8.486], [6.93, 4.613, 5.641], [6.695, 2.306, 6.749]], "Si": [[3.45, 8.268, 3.934], [1.779, 2.409, 2.952], [6.033, 5.503, 0.861], [7.802, 3.38, 6.097], [0.871, 1.076, 9.902], [3.885, 10.497, 7.369], [2.62, 7.689, 1.257], [8.811, 8.285, 3.107], [6.271, 6.426, 8.51], [8.948, 0.118, 1.774]], "Y": [[3.969, 4.572, 3.408], [7.271, 3.05, 3.048], [8.012, 4.111, 9.756]]}}, "structure_relaxed_by_dft": {"cubic_cell_side_angstrom": 10.592, "positions_angstrom": {"Al": [[2.21, 3.83, 5.731], [1.286, 10.095, 2.769], [9.955, 5.505, 6.115], [1.024, 3.805, 0.618], [5.864, 7.486, 2.999], [5.036, 2.229, 5.803], [10.252, 4.543, 3.374], [2.804, 7.953, 8.856], [7.494, 5.925, 4.575], [1.016, 0.106, 5.783], [5.54, 0.981, 9.898], [9.811, 1.569, 4.372], [3.376, 0.243, 0.922], [4.566, 3.298, 0.003], [10.566, 9.214, 8.321], [1.371, 5.339, 8.337], [10.469, 2.689, 7.513], [9.085, 8.724, 6.057], [10.278, 6.369, 0.971], [3.812, 6.405, 6.484], [8.552, 0.858, 9.414], [2.976, 2.417, 8.256], [9.162, 6.766, 8.603], [5.332, 8.342, 10.513], [6.83, 0.437, 6.998]], "O": [[2.099, 9.128, 4.036], [5.934, 7.126, 1.222], [3.201, 7.007, 2.699], [9.043, 8.385, 8.041], [10.483, 10.232, 1.671], [8.347, 2.469, 4.889], [2.545, 0.256, 6.578], [4.169, 1.03, 8.558], [2.722, 6.418, 7.93], [5.133, 0.385, 6.334], [2.267, 3.573, 1.9], [7.443, 7.548, 3.707], [3.292, 3.58, 9.481], [9.092, 2.393, 8.725], [8.674, 1.194, 2.963], [5.932, 5.423, 9.818], [5.363, 2.801, 4.158], [9.67, 7.18, 2.366], [7.947, 10.058, 6.225], [1.269, 3.933, 7.216], [3.597, 2.84, 6.638], [5.796, 5.803, 3.588], [0.142, 9.436, 6.595], [8.235, 0.873, 0.51], [6.285, 7.88, 9.165], [1.195, 8.372, 9.108], [2.532, 2.855, 4.3], [4.741, 4.584, 1.263], [3.788, 7.717, 5.387], [6.165, 2.739, 9.905], [8.093, 9.337, 2.054], [0.585, 0.455, 4.12], [4.422, 1.686, 0.699], [10.526, 6.131, 7.653], [3.644, 7.625, 10.492], [5.0, 10.018, 0.183], [9.197, 3.935, 6.785], [0.171, 2.782, 3.314], [9.144, 6.251, 10.25], [0.8, 4.742, 9.811], [9.523, 8.957, 4.337], [7.739, 5.781, 8.188], [8.769, 6.753, 5.712], [3.907, 9.027, 8.022], [8.552, 4.777, 3.663], [5.321, 6.233, 7.272], [7.314, 4.584, 1.243], [2.316, 0.987, 2.345], [10.484, 4.741, 1.652], [1.322, 6.922, 0.844], [10.195, 0.08, 9.322], [2.198, 0.301, 10.223], [2.55, 9.271, 1.56], [0.508, 4.943, 4.88], [4.823, 8.829, 3.293], [6.944, 0.402, 8.778], [10.572, 1.626, 6.103], [3.284, 5.152, 5.397], [0.394, 2.184, 0.355], [1.244, 1.86, 8.478], [6.922, 4.633, 5.665], [6.685, 2.3, 6.739]], "Si": [[3.432, 8.257, 3.938], [1.762, 2.398, 2.953], [6.035, 5.499, 0.87], [7.79, 3.385, 6.094], [0.87, 1.071, 9.891], [3.881, 10.48, 7.355], [2.621, 7.675, 1.257], [8.798, 8.281, 3.106], [6.269, 6.419, 8.503], [8.942, 0.117, 1.765]], "Y": [[3.966, 4.565, 3.402], [7.26, 3.025, 3.025], [8.011, 4.098, 9.742]]}}, "run_times": ["melt and quench on the learned potential PET-MAD-S 1.6 (with VASP's single points, to correct its pressure), 6 runs (97 to 102 atoms): 4,506 to 7,490 s each on 4 vCPUs (AMD EPYC).", "r²SCAN+rVV10 relaxation in VASP, 6 runs (97 to 102 atoms): 192 to 434 s each on 16 vCPUs (AMD EPYC, Intel Xeon).", "r²SCAN response to a field in VASP, 4 runs (97 to 102 atoms): 575 to 1,531 s each on 16 vCPUs (AMD EPYC, Intel Xeon).", "r²SCAN+rVV10 force constants in VASP, 4 runs (97 to 102 atoms): 325 to 659 s each on 16 vCPUs (AMD EPYC).", "r²SCAN+rVV10 elastic constants in VASP, 6 runs (97 to 102 atoms): 473 to 1,046 s each on 16 vCPUs (AMD EPYC, Intel Xeon).", "HSE06 levels in VASP, 4 runs (97 to 102 atoms): 126 to 189 s each on 16 vCPUs (AMD EPYC, Intel Xeon).", "r²SCAN optical spectrum in VASP, 4 runs (97 to 102 atoms): 297 to 599 s each on 16 vCPUs (AMD EPYC, Intel Xeon)."]}